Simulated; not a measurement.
{"formula": "AcCr4Se8", "space_group": "R-3m", "property": "electric field gradients and quadrupole couplings", "method": {"name": "r²SCAN+rVV10", "program": "dft", "known_error": "In our tests on 74 crystals, none a known magnet or with a U, 83 quadrupole couplings lay typically 10% from the measured ones, but small ones can be far off, and in four salts with nearly degenerate d orbitals Fe's Mössbauer splittings were mostly 1.6 to 3 times too large."}, "notes": ["The gradients are for atoms at rest. Vzz is the tensor's principal value of largest size. A coupling is the size of eQVzz/h, for the isotope's tabulated quadrupole moment Q (Stone, IAEA, INDC(NDS)-0833, 2021). A site's number counts its element's sites in the structure's order.", "We haven't compared a gradient at Ac with measurement, so the known error doesn't cover it.", "The gradients are those of the magnetic state, whose order, uneven filling of the orbitals or slight distortion can give a site a gradient or an asymmetry that the structure's symmetry forbids. Where it makes a site's atoms differ, the largest is given. An NQR line leaves out the hyperfine field of that order, which would split it.", "The values leave out spin–orbit coupling.", "The remaining notes are on the crystal's structure and ground state.", "Without a U, r²SCAN+rVV10 can turn an insulating sulfide or selenide with moments into a metal, as r²SCAN did GaV₄S₈ in our tests, though most such metals had no gap in HSE06 either.", "r²SCAN+rVV10 can give a metal moments that are too large, or that the real one lacks, and can choose the wrong order."], "caution": "Some of these results are doubtful; see the notes after them.", "structure": {"cell": {"a": 7.259, "c": 21.41}, "sites": [["Cr", "3a", 0, 0, 0], ["Cr", "9e", 0.5, 0, 0], ["Ac", "3b", 0, 0, 0.5], ["Se", "6c", 0, 0, 0.2661], ["Se", "18h", 0.1629, 0.8371, 0.0659]], "relaxed_in": "r²SCAN+rVV10", "starting_structure": "a calculated one from the Alexandria database"}, "values": {"sites": {"Cr1": {"Vzz_1e21_V_per_m2": 0.29, "asymmetry": 0.0, "Vzz_axis": "along c", "isotope": "53Cr", "quadrupole_coupling_size_MHz": 1.06, "highest_NQR_line_MHz": 0.528}, "Cr2": {"Vzz_1e21_V_per_m2": -1.16, "asymmetry": 0.69, "Vzz_axis": "towards a neighbouring Se", "isotope": "53Cr", "quadrupole_coupling_size_MHz": 4.21, "highest_NQR_line_MHz": 2.27}, "Ac": {"Vzz_1e21_V_per_m2": -21.0, "asymmetry": 0.0}, "Se1": {"Vzz_1e21_V_per_m2": -11.6, "asymmetry": 0.0}, "Se2": {"Vzz_1e21_V_per_m2": -5.33, "asymmetry": 0.53}}}, "ground_state": {"method": "r²SCAN+rVV10", "program": "dft", "energy_above_hull_meV_per_atom": 70, "magnetic_order": "ferromagnetic", "kind_of_order_is_decided_in_this_method": false}, "notes_on_the_results": {"notes": ["By Löwdin's projections, Cr1's d orbitals hold 4.76 electrons, and dxy + dx²−y² − (dxz + dyz)/2 − dz² is +0.03, with z along the axis of Vzz; Cr2's d orbitals hold 4.75 electrons, and dxy + dx²−y² − (dxz + dyz)/2 − dz² is −0.03, with z along the axis of Vzz. These counts move charge from anions to cations, so they compare only between sites with like neighbours, and to about 0.03 electron. A positive imbalance makes Vzz more positive, but uneven p orbitals, which aren't counted, often outweigh it.", "At Ac, Se1 and Se2, a coarser mesh of k-points may change the gradient by up to a quarter, or by 0.04 × 10²¹ V/m² where it is small.", "The remaining notes are on the crystal's structure and ground state.", "The magnetic order is undecided, since the lowest states are too close to rank with confidence.", "The ground state's Fermi level lies about 0.3 eV below a gap of about 0.7 eV, with 1 hole between them for every 13 atoms."]}, "run_times": {"this_property": ["r²SCAN+rVV10 single point with electric field gradients, 2 runs (13 atoms, spin-polarised): 81 s (320 k-points) and 2.8 min (675 k-points) on 16 vCPUs (Intel Xeon).", "r²SCAN+rVV10 single point (13 atoms, 400 k-points, spin-polarised): 38 s on 16 vCPUs (AMD EPYC).", "Together these used 76 vCPU-minutes."]}}